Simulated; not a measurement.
{"formula": "K4Ac3PuTe8", "space_group": "R-3m", "property": "electric field gradients and quadrupole couplings", "method": {"name": "r²SCAN+rVV10", "program": "dft", "known_error": "In our tests on 74 crystals, none a known magnet or with a U, 83 quadrupole couplings lay typically 10% from the measured ones, but small ones can be far off, and in four salts with nearly degenerate d orbitals Fe's Mössbauer splittings were mostly 1.6 to 3 times too large."}, "notes": ["The gradients are for atoms at rest. Vzz is the tensor's principal value of largest size. A coupling is the size of eQVzz/h, for the isotope's tabulated quadrupole moment Q (Stone, IAEA, INDC(NDS)-0833, 2021). A site's number counts its element's sites in the structure's order.", "Spin–orbit coupling is left out, which can move the gradients at and beside Pu and Te. In our tests it moved some heavy elements' by next to nothing, and Bi's in Bi₂Se₃ by over half.", "We haven't compared a gradient at Ac with measurement, so the known error doesn't cover it.", "The remaining notes are on the crystal's structure and ground state.", "A partly filled 5f shell has several states in r²SCAN, and a calculation can end in one that is up to 0.1 eV per atom above the lowest, with another gap and another ranking of the magnetic orders.", "With moments on an open 5f shell, the gap in r²SCAN+rVV10 was typically one to two thirds of HSE06's in our tests, both without spin–orbit coupling, which may narrow them.", "r²SCAN+rVV10 can choose the wrong magnetic order, or give one to a crystal that really has none."], "caution": "The crystal's structure or ground state is in some doubt; see the notes after the results.", "values": {"sites": {"K1": {"Vzz_1e21_V_per_m2": -0.37, "asymmetry": 0.15, "Vzz_axis": "at 45° to its shortest bond (to Te)", "isotope": "39K", "quadrupole_coupling_size_MHz": 0.543, "highest_NQR_line_MHz": 0.273}, "K2": {"Vzz_1e21_V_per_m2": -0.51, "asymmetry": 0.39, "isotope": "39K", "quadrupole_coupling_size_MHz": 0.748, "highest_NQR_line_MHz": 0.383}, "Ac": {"Vzz_1e21_V_per_m2": 5.63, "asymmetry": 0.42}, "Pu": {"Vzz_1e21_V_per_m2": null}, "Te1": {"Vzz_1e21_V_per_m2": 1.18, "asymmetry": 0.12}, "Te2": {"Vzz_1e21_V_per_m2": 5.08, "asymmetry": 0.2}}}, "structure": {"cell": {"a": 9.529, "c": 24.261}, "sites": [["K", "3a", 0, 0, 0], ["K", "9e", 0.5, 0, 0], ["Ac", "9d", 0.5, 0, 0.5], ["Pu", "3b", 0, 0, 0.5], ["Te", "6c", 0, 0, 0.2434], ["Te", "18h", 0.1608, 0.8392, 0.5741]], "relaxed_in": "r²SCAN+rVV10", "starting_structure": "a calculated one from the Alexandria database"}, "ground_state": {"method": "r²SCAN+rVV10", "program": "dft", "energy_above_hull_meV_per_atom": 6, "magnetic_order": "ferromagnetic", "kind_of_order_is_decided_in_this_method": false}, "notes_on_the_results": {"notes": ["In 10²¹ V/m², Vzz comes out as +6.27 (asymmetry 0.68) at Pu. That isn't given as a value, since the f shell may be partly filled, and this calculation can't be relied on for which of its orbitals are filled.", "The gradients are those of the magnetic state, whose order, uneven filling of the orbitals or slight distortion can give a site a gradient or an asymmetry that the structure's symmetry forbids. Where it makes a site's atoms differ, the largest is given. Vzz runs from +5.40 to +5.63 at Ac and from +2.86 to +5.08 at Te2. An NQR line leaves out the hyperfine field of that order, which would split it.", "The remaining notes are on the crystal's structure and ground state.", "The ground state's moments on plutonium are the spins alone, without the orbital moments that spin–orbit coupling brings. The real moments on plutonium, and their order, may be quite different, or they may vanish.", "The magnetic order is undecided, since the lowest states are too close to rank with confidence. The spins lie 9.5 Å or more apart and hardly couple, so they would be paramagnetic at all but the lowest temperatures."]}, "run_times": {"this_property": ["r²SCAN+rVV10 single point with electric field gradients (16 atoms, 72 k-points, spin-polarised): 75 s on 16 vCPUs (AMD EPYC)."]}}